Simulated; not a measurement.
{"formula": "Bi2Te3", "space_group": "Pnma", "property": "band gap", "method": {"name": "HSE06, without phonons or spin–orbit coupling, but for the values that name the coupling", "program": "dft", "known_error": "In our tests on 56 compounds of Tl, Pb or Bi, HSE06 without spin–orbit coupling missed the measured gap by 0.5 eV on average, and was usually too wide."}, "notes": ["HSE06's band edges were sought on its k-mesh, at points where the ground state's bands lie at or near their edges, and where its own levels pointed to a narrower gap. So a place that symmetry doesn't fix is usually taken from those bands, and is only rough.", "The change that spin–orbit coupling makes to the gap is from HSE06 made self-consistent with it.", "The gap with the coupling is the one to compare with measurement.", "In our tests on 16 gaps under 4 eV, HSE06 with the coupling was 0.2 eV narrower than measured on average, and it can be 1 eV narrower in an ionic crystal.", "Coordinates of k are in the reciprocal axes of the conventional cell.", "The remaining notes are on the crystal's structure and ground state.", "The ground state's band edges weren't searched for again with spin–orbit coupling, so its gap with that may be too wide. The ground state's two gaps alone don't show whether spin–orbit coupling has inverted the bands."], "caution": "Some of these results are doubtful; see the notes after them.", "structure": {"cell": {"a": 13.095, "b": 4.35, "c": 12.324}, "sites": [["Bi", "4c", 0.0192, 0.25, 0.1681], ["Bi", "4c", 0.3538, 0.25, 0.9572], ["Te", "4c", 0.0574, 0.25, 0.6391], ["Te", "4c", 0.2156, 0.25, 0.3006], ["Te", "4c", 0.3706, 0.25, 0.5469]], "relaxed_in": "r²SCAN+rVV10", "starting_structure": "a guess, made by putting other elements into another crystal's structure, and relaxing or resizing it with learned potentials"}, "values": {"band_gap_eV": 0.93, "gap_type": "indirect", "valence_top_at": "near k = (0, 0.13, 0)", "conduction_bottom_at": "near k = (0.38, 0.26, 0)", "least_direct_gap_eV": 0.98, "least_direct_gap_at": "near k = (0, 0.13, 0)", "band_gap_with_spin_orbit_eV": 0.33, "gap_type_with_spin_orbit": "indirect, but nearly direct", "least_direct_gap_with_spin_orbit_eV": 0.34}, "measured": ["Measured on Bi2Te3 (rhombohedral tetradymite, R-3m): band gap 0.13 eV (earlier experiments).", "Measured on Bi2Te3 (R-3m): band gap 0.15 eV (0 K).", "Measured on Bi2Te3 (phase not stated): band gap 0.15 eV (approximate value).", "Measured on Bi2Te3 (R-3m): smallest direct gap 0.18 eV."], "ground_state": {"method": "r²SCAN+rVV10", "program": "dft", "energy_above_hull_meV_per_atom": 48, "band_gap_eV": 0.71, "band_gap_with_spin_orbit_eV": 0.25, "magnetic_order": "none"}, "notes_on_the_results": {"notes": ["At their nearest, the two edges' k-points lie 0.26 Å⁻¹ apart.", "In so narrow a gap the coupling may have inverted the bands, which this calculation doesn't check.", "The remaining notes are on the crystal's structure and ground state.", "The crystal lies 48 meV per atom above another structure of this formula, a measured one (COD 9012064) in space group R-3m."]}, "run_times": {"this_property": ["HSE06 single point with band energies, 2 runs (20 atoms): 74 s (12 k-points, bands at 8 k-points) and 78 s (24 k-points, bands at 7 k-points) on 32 vCPUs (Intel Xeon).", "HSE06+SOC single point with band energies, 4 runs (20 atoms, 24 k-points): from 8.3 min (bands at 3 k-points) to 24 min (bands at 9 k-points) on 32 vCPUs (Intel Xeon), summing to 72 min.", "Together these used 40 vCPU-hours."]}}